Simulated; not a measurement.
{"formula": "La3CuZn3", "space_group": "Imm2", "property": "magnetic ground state among collinear orders", "method": {"name": "r²SCAN", "program": "dft", "known_error": "On metals with no moment on V to Ni or in an f shell in our tests, it told rightly whether a magnet has a net moment or is an antiferromagnet in 4 of 7, gave moments to 7 of 18 that have no magnetic order, and made weak magnets' moments several times too large. Its competing phases and elements may have used any of our builds. Put on one zero, their energies agreed within 0.13 meV per atom in nine of ten, but about one magnetic run in fifty ended in another state."}, "structure": {"cell": {"a": 3.766, "b": 4.57, "c": 19.956}, "sites": [["La", "2a", 0, 0, 0], ["La", "2a", 0, 0, 0.3745], ["La", "2b", 0, 0.5, 0.1817], ["Cu", "2b", 0, 0.5, 0.62], ["Zn", "2a", 0, 0, 0.5515], ["Zn", "2a", 0, 0, 0.819], ["Zn", "2b", 0, 0.5, 0.7479]], "relaxed_in": "r²SCAN", "starting_structure": "a calculated one from the Alexandria database"}, "values": {"magnetic_order": "none", "kind_of_order_is_decided_in_this_method": true, "net_moment_μB_per_formula_unit": 0.0}, "ground_state": {"method": "r²SCAN", "program": "dft", "energy_above_hull_meV_per_atom": 31}, "notes_on_the_results": {"notes": ["No lower state came from starting with parallel or opposed spins. The first, coarse run had moments, which died in the relaxation."]}}